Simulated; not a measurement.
{"formula": "ScIn(BO3)2", "space_group": "R-3", "property": "point defect", "of": {"defect": "Sn on In's site"}, "method": {"name": "DD-RSH-CAM supercell at one k-point, with the atoms held where r²SCAN left them after a search in PBEsol, and corrected for its size", "program": "VASP 6.6.1, with our DFT code for the band gap and the permittivities, and pydefect 0.10.1 for the correction", "known_error": "Seventeen donors' levels were 0.19 eV from measured ones on average, but the six deeper than 0.1 eV were 0.4 off and the worst 1.7."}, "notes": ["Charges from +1 to −1 were calculated, in a supercell of 80 atoms whose images lie 9.6 Å apart. There, at one mean-value k-point, away from Γ, VASP relaxed ten defect structures with PBEsol, and then, with r²SCAN, the best at each charge that the defect held. A relaxation stops, often at its first step in the second functional, once it is predicted to gain under 4 meV more in the first or 8 meV in the second, and that gain is counted. One that runs out of steps may have up to 50 meV left. The size correction (after Kumagai and Oba) uses a static permittivity of 10.4 to 10.9 by axis.", "Only the nearest neighbours are listed, so longer bonds may be left out.", "In our tests on nine oxides of Zn, Cd or main-group metals, DD-RSH-CAM's gap was always wider than the measured one, by 0.7 eV on average. So this gap may be too wide, and levels may lie nearer one edge or both than is given.", "The remaining notes are on the crystal's structure and ground state.", "The gap in r²SCAN is typically 20 to 30% too narrow, by our tests."], "values": {"host_band_gap_eV": 7.65, "stable_charges": [1, -1], "transition_levels": [{"charges": "+1/-1", "above_valence_band_eV": 5.43, "below_conduction_band_eV": 2.21}]}, "structure": {"cell": {"a": 4.804, "c": 15.387}, "sites": [["Sc", "3a", 0, 0, 0], ["In", "3b", 0, 0, 0.5], ["B", "6c", 0, 0, 0.2503], ["O", "18f", 0.0084, 0.2907, 0.7493]], "relaxed_in": "r²SCAN", "starting_structure": "a calculated one, made by putting other elements into a structure from the Materials Project or the Crystallography Open Database and relaxing it with the learned potential PET-OMat"}, "ground_state": {"method": "r²SCAN", "program": "our DFT code", "energy_above_hull_meV_per_atom": 0, "magnetic_order": "none"}, "notes_on_the_results": {"notes": ["VASP then ran DD-RSH-CAM on three of the defect's structures and on the perfect cell, with the atoms held. Those are the states that were stable in r²SCAN or might become so, and the hybrid hasn't tested any other charge. The valence-band top is the perfect cell's highest level, moved by r²SCAN's step from its k-point to the true top, and the gap of 7.6 eV is DD-RSH-CAM's by our DFT code. DD-RSH-CAM's share of exact exchange falls from 100% at short range to 28% at long range, which is the inverse of the crystal's electronic permittivity, and is half way between at 0.3 Å.", "As the Fermi level rises through the gap, the defect's charge goes from +1 to −1. (+1/−1) lies 5.43 eV above the valence-band top and 2.21 eV below the conduction-band bottom. It takes more than one electron at once (negative U), and there the charge 0 lies 0.33 eV higher.", "Counting from the valence-band top, the study from r²SCAN's energies, in HSE06's gap of 6.0 eV, has (+1/−1) at 4.26 eV. That puts (+1/−1) 1.71 eV below HSE06's conduction-band bottom.", "At a charge of +1, it has 6 O at 2.09 Å, where In had 6 O at 2.18 Å. At a charge of −1, it has 6 O at 2.40 Å, where In had 6 O at 2.18 Å."]}, "run_times": {"this_property": ["Our DFT code, r²SCAN DFPT permittivity and Born charges with their ground state (10 atoms, 100 k-points, further k-points of its own for the field's response): 7 s on 16 vCPUs (AMD EPYC).", "Our DFT code, RPA@r²SCAN dielectric matrix at one q-point with its ground state (10 atoms, 4 k-points, 920 empty bands, 150 eV screening cutoff): 7 s on 16 vCPUs (Intel Xeon).", "Our DFT code, DD-RSH-CAM single point (10 atoms, 4×4×4 k-mesh): 10 s on 16 vCPUs (AMD EPYC).", "Our DFT code, DD-RSH-CAM's screened stand-in single point with band energies (10 atoms, 4×4×4 k-mesh, bands at 1 k-point): 25 s on 16 vCPUs (Intel Xeon).", "Our DFT code, r²SCAN single point (10 atoms, 100 k-points): 7 s on 4 vCPUs (Intel Xeon Platinum 8488C).", "Our DFT code, HSE06 single point with band energies (10 atoms, 4×4×4 k-mesh, bands at 1 k-point): 16 s on 16 vCPUs (AMD EPYC).", "Our DFT code, r²SCAN single point with band energies (10 atoms, 196 k-points, bands at 4 k-points): 6 s on 4 vCPUs (Intel Xeon).", "Our DFT code, r²SCAN DFPT Γ-point phonons, permittivity and Born charges with their ground state (10 atoms, 100 k-points, further k-points of its own for the field's response): 15 s on 16 vCPUs (AMD EPYC).", "pydefect, finite-size charge corrections, 11 runs: 2 to 3 s each on 4 vCPUs (AMD EPYC), summing to 29 s.", "Its runs, timed or not, include those on the perfect crystal, and the semilocal search for the defect's structures."]}}